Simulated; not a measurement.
{"formula": "YbCoC2", "space_group": "Amm2", "property": "plasma frequency and Fermi velocity", "method": {"name": "r²SCAN", "program": "The DFT code and BoltzTraP2 26.3.1", "known_error": "In our tests on 28 metals, its plasma frequencies missed the measured ones by 13% in the median and were mostly too high, most of all in the magnets Fe and FeSn, at 1.7 and 2.6 times the measured."}, "notes": ["BoltzTraP2 interpolated the bands from 656 irreducible k-points. The sums over the Fermi surface are at 300 K, without spin–orbit coupling. The plasma frequency is Drude's, unscreened. All electrons are taken to have one mean free path λ, which isn't calculated. Correlations that make electrons heavier are left out.", "These are the figures of the magnetic order that is given, and can change much with that order.", "The remaining notes are on the crystal's structure and ground state.", "r²SCAN binds trivalent Yb too weakly, by about 0.6 eV for each Yb atom beyond its usual error, and divalent YbCl₂ by 0.4, in our tests against measurement. It also puts Yb's filled 4f levels too high, which narrows the gap of a compound of divalent Yb or closes it.", "r²SCAN can give a metal moments that are too large, or that the real one lacks, and can choose the wrong order."], "values": {"plasma_frequency_eV": 1.65, "rms_fermi_velocity_1e5_m_per_s": 1.67, "resistivity_times_mean_free_path_1e-16_ohm_m2": 37.4, "lowest_plasma_frequency_eV": 1.35, "highest_plasma_frequency_eV": 1.83, "resistivity_times_mean_free_path_along_best_axis_1e-16_ohm_m2": 30.3, "resistivity_times_mean_free_path_along_worst_axis_1e-16_ohm_m2": 57.2, "spin_polarisation_of_current_percent": 60}, "structure": {"cell": {"a": 3.562, "b": 4.468, "c": 5.877}, "sites": [["Yb", "2a", 0, 0, 0], ["Co", "2b", 0.5, 0, 0.387], ["C", "4e", 0.5, 0.1539, 0.6978]], "relaxed_in": "r²SCAN", "starting_structure": "a calculated one from the Materials Project"}, "ground_state": {"method": "r²SCAN", "program": "dft", "energy_above_hull_meV_per_atom": 0, "magnetic_order": "ferromagnetic"}, "notes_on_the_results": {"notes": ["The plasma frequency is 1.83 eV along c, 1.72 along a and 1.35 along b, with a root mean square of 1.65.", "The resistivity times λ is 30.3 × 10⁻¹⁶ Ω m² along a, 33.5 along c and 57.2 along b, with a harmonic mean of 37.4.", "The mean plasma frequency is 1.47 eV for the majority spin and 0.74 eV for the minority spin, which add in squares. In these sums the two spins have 0.14 and 0.30 states per eV and atom, with root-mean-square velocities of 2.67 and 0.90 × 10⁵ m/s. With one relaxation time, the current's spin polarisation is 60%, in favour of the majority spin.", "The remaining notes are on the crystal's structure and ground state.", "Spin–orbit coupling takes the ground state's density of states at the Fermi level from 0.44 to 0.57 per eV per atom."]}, "run_times": {"this_property": ["r²SCAN single point with band energies, 3 runs (4 atoms, 4,992 k-points, spin-polarised): from 59 s (bands at 320 k-points) to 2.0 min (bands at 656 k-points) on 16 vCPUs (AMD EPYC), summing to 4.7 min.", "BoltzTraP2, band interpolation and Boltzmann transport, 2 runs (4 atoms, 7 bands): 6 s (256 irreducible k-points) and 7 s (656 irreducible k-points) on 4 vCPUs (Intel Xeon).", "Together these used 76 vCPU-minutes."]}}